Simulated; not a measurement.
{"formula": "Ba2SrSeO6", "space_group": "Fm-3m", "property": "point defect", "of": {"defect": "N on O's site"}, "method": {"name": "HSE06 supercell at one k-point, with the atoms held where r²SCAN left them after a search in PBEsol, and corrected for its size", "program": "VASP 6.6.1, with our DFT code for the band gap and the permittivities, and pydefect 0.10.1 for the correction"}, "notes": ["Only the nearest neighbours are listed, so longer bonds may be left out.", "The remaining notes are on the crystal's structure and ground state.", "The gap in r²SCAN is typically 20 to 30% too narrow, by our tests."], "caution": "Some of these results are doubtful; see the notes after them.", "structure": {"cell": {"a": 8.379}, "sites": [["Ba", "8c", 0.25, 0.25, 0.25], ["Sr", "4a", 0, 0, 0], ["Se", "4b", 0.5, 0.5, 0.5], ["O", "24e", 0.2838, 0, 0]], "relaxed_in": "r²SCAN", "starting_structure": "a calculated one from the Materials Project"}, "values": {"host_band_gap_eV": 4.57, "stable_charges": [2, 0, -1], "transition_levels": [{"charges": "+2/0", "above_valence_band_eV": 1.58, "below_conduction_band_eV": 2.98}, {"charges": "0/-1", "above_valence_band_eV": 2.25, "below_conduction_band_eV": 2.32}]}, "ground_state": {"method": "r²SCAN", "program": "our DFT code", "energy_above_hull_meV_per_atom": 0, "magnetic_order": "none"}, "notes_on_the_results": {"notes": ["Charges from +3 to −1 were calculated, in a supercell of 60 atoms whose images lie 10.3 Å apart. There, at one mean-value k-point, away from Γ, VASP relaxed 16 defect structures with PBEsol, and then, with r²SCAN, the best at each charge that the defect held. A relaxation stops, often at its first step in the second functional, once it is predicted to gain under 4 meV more in the first or 8 meV in the second, and that gain is counted. One that runs out of steps may have up to 50 meV left. The size correction (after Kumagai and Oba) uses a static permittivity of 16.8.", "VASP then ran HSE06 on five of the defect's structures and on the perfect cell, with the atoms held. Those are the states that were stable in r²SCAN or might become so, and the hybrid hasn't tested any other charge. The valence-band top is the perfect cell's highest level, moved by r²SCAN's step from its k-point to the true top, and the gap of 4.6 eV is HSE06's by our DFT code.", "As the Fermi level rises through the gap, the defect's charge goes from +2 to 0, then −1. (+2/0) lies 1.58 eV above the valence-band top and 2.98 eV below the conduction-band bottom. It takes more than one electron at once (negative U), and there the charge +1 lies 0.31 eV higher. (0/−1) lies 2.25 eV above the valence-band top and 2.32 eV below the conduction-band bottom.", "Counting from the valence-band top, the study from r²SCAN's energies, in the same gap, has (+2/0) at 1.41 eV; (0/−1) at 2.29 eV.", "At a charge of −1, it has 1 Se at 1.78 Å and 1 Sr at 2.37 Å, where O had 1 Se at 1.81 Å and 1 Sr at 2.38 Å. At a charge of 0, with one unpaired electron and 75% of the atoms' spin on one N, it has 1 Se at 1.83 Å and 1 Sr at 2.46 Å, where O had 1 Se at 1.81 Å and 1 Sr at 2.38 Å. At a charge of +2, with one unpaired electron and 88% of the atoms' spin on one N and one O, it has 1 O at 1.31 Å and 1 Se at 1.88 Å, where O had 1 Se at 1.81 Å and 1 Sr at 2.38 Å (of which 1 Sr is now 2.81 Å away), and lies 0.9 Å off the site, and one O atom has moved 0.9 Å off its site.", "At a charge of +3, HSE06 leaves a force of 1.3 eV/Å, net of any in the perfect cell, on an atom of a localised state that misses being stable by 0.36 eV, so that state might gain up to some tenths of an eV by relaxing.", "HSE06 often makes so wide a gap too narrow, by a few tenths of an eV or, in the widest, by over 2 eV, so levels may lie further from one edge or both than is given, and one just inside the true gap may be missed."], "on_the_method": {"known_error": "Only two deep acceptors' levels were checked, which were 0.06 and 0.13 eV deeper than measured."}}, "run_times": {"this_property": ["Our DFT code, r²SCAN single point (10 atoms, 4×4×4 k-mesh): 4 s on 4 vCPUs (AMD EPYC 9R45).", "Our DFT code, HSE06 single point with band energies (10 atoms, 4×4×4 k-mesh, bands at 1 k-point): 20 s on 16 vCPUs (Intel Xeon).", "Our DFT code, r²SCAN single point with band energies (10 atoms, 5×5×5 k-mesh, bands at 4 k-points): 9 s on 4 vCPUs (Intel Xeon).", "Our DFT code, r²SCAN DFPT Γ-point phonons, permittivity and Born charges with their ground state (10 atoms, 4×4×4 k-mesh, further k-points of its own for the field's response): 54 s on 4 vCPUs (Intel Xeon Platinum 8488C).", "pydefect, finite-size charge corrections, 22 runs: 1 to 3 s each on 4 vCPUs (AMD EPYC), summing to 41 s.", "Its runs, timed or not, include those on the perfect crystal, and the semilocal search for the defect's structures."]}}